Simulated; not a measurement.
{"formula": "Ga4GeSe7", "space_group": "Pc", "property": "refractive index and optical absorption", "method": {"name": "r²SCAN+rVV10 by independent particles, moved to HSE06's gap, without excitons, local fields, phonons or spin–orbit coupling", "program": "dft", "known_error": "In our tests on 54 crystals with direct gaps over 1.2 eV, it missed the refractive index measured below the gap by 3% on average, while Abbe numbers were about a quarter too high, and absorption near the edge was often only half the measured."}, "notes": ["The onsets share the error of HSE06's gap. In our tests on 150 semiconductors to which it gave 1 to 4 eV, HSE06 missed the measured gap by 0.3 eV on average, and was up to about 1 eV too narrow in ionic ones.", "The remaining notes are on the crystal's structure and ground state.", "The gap in r²SCAN+rVV10 is typically 20 to 30% too narrow, by our tests."], "caution": "Some of these results are doubtful; see the notes after them.", "values": {"refractive_index_at_long_wavelengths": 2.62, "electronic_permittivity": 6.89, "refractive_index_at_589_nm": 2.85, "refractive_index_at_589_nm_by_polarisation": {"along b": 2.8, "at 5° from a": 2.81, "nearly perpendicular to the ab plane": 2.93}, "birefringence_at_long_wavelengths": 0.094, "birefringence_at_589_nm": 0.136, "abbe_number": null, "onset_of_direct_absorption_at_1_per_μm_eV": 2.7, "onset_above_band_gap_eV": 0.12, "onset_of_direct_absorption_at_10_per_μm_eV": 3.22, "direct_absorption_at_589_nm_per_μm": 0, "efficiency_of_an_ideal_solar_cell_0.5_μm_thick_by_direct_absorption_percent": 8.7}, "structure": {"cell": {"a": 7.518, "b": 6.708, "c": 13.027, "beta": 107.5}, "sites": [["Ga", "2a", 0, 0.0736, 0], ["Ga", "2a", 0.2557, 0.4226, 0.5081], ["Ga", "2a", 0.38, 0.2469, 0.2457], ["Ga", "2a", 0.5134, 0.0813, 0.0045], ["Ge", "2a", 0.8699, 0.3191, 0.2174], ["Se", "2a", 0.0972, 0.0465, 0.1953], ["Se", "2a", 0.2155, 0.2486, 0.9241], ["Se", "2a", 0.3642, 0.4154, 0.6967], ["Se", "2a", 0.4953, 0.2623, 0.4432], ["Se", "2a", 0.6185, 0.0487, 0.1997], ["Se", "2a", 0.7314, 0.2763, 0.9518], ["Se", "2a", 0.958, 0.2637, 0.4303]], "relaxed_in": "r²SCAN+rVV10", "starting_structure": "a guess, made by putting other elements into another crystal's structure, and relaxing or resizing it with learned potentials"}, "ground_state": {"method": "r²SCAN+rVV10", "program": "dft", "energy_above_hull_meV_per_atom": 15, "magnetic_order": "none"}, "notes_on_the_results": {"notes": ["Every transition is moved up by 0.47 eV, which makes the least direct gap 2.59 eV, as in HSE06. That is also its band gap, to within 0.02 eV.", "The transition across r²SCAN+rVV10's least direct gap, at Γ, is allowed: its Kane energy 2|p|²/m is 1.37 eV, as a mean over polarisations. Another strong transition lies only 0.09 eV higher, and isn't counted.", "Some polarisation reaches 1 per μm at 2.61 eV, and at 2.87 eV all of them do, a spread of 0.26 eV. The first polarisation lies along b and the last at 53° from a, 90° apart.", "Up to 10 eV, the mean ε₂, smoothed by 0.1 eV, has a peak of 11 at 5.5 eV.", "The mean index rises by 0.2304 from 656 to 486 nm, for an Abbe number of 8.0, which doesn't count, since the crystal absorbs at or near those wavelengths.", "Sunlight (AM1.5G) offers 5.3 mA/cm² above the band gap of 2.58 eV, of which a film 500 nm thick on a mirror, with no reflection at its front, absorbs 4.1. With only the radiative loss of a perfect absorber with that gap, a film's efficiency would be 8.7%.", "Spin–orbit coupling, which is left out, narrows the band gap by 0.05 eV, and may move the onsets by as much."]}, "run_times": {"this_property": ["HSE06 single point with band energies (24 atoms, 18 k-points, bands at 8 k-points): 56 s on 32 vCPUs (AMD EPYC).", "r²SCAN+rVV10 single point with independent-particle optics (24 atoms, 36 k-points, 18-point k-mesh for the optics, 291 bands, k·p interpolation between the k-points): 56 s on 16 vCPUs (AMD EPYC).", "r²SCAN+rVV10 single point with independent-particle optics (24 atoms, 36 k-points, 1 k-point for the optics, 43 empty bands): 39 s on 16 vCPUs (AMD EPYC).", "Together these used 55 vCPU-minutes."]}}